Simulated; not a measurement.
{"formula": "CaIrVO6", "space_group": "C2/c", "property": "electric field gradients and quadrupole couplings", "method": {"name": "r²SCAN", "program": "dft", "known_error": "These runs use the DFT code's usual PAW data, as the ground state did."}, "notes": ["The gradients are for atoms at rest. Vzz is the tensor's principal value of largest size. A coupling is the size of eQVzz/h, for the isotope's tabulated quadrupole moment Q (Stone, IAEA, INDC(NDS)-0833, 2021). A site's number counts its element's sites in the structure's order.", "Spin–orbit coupling is left out, which can move the gradients at and beside Ir. In our tests it moved some heavy elements' by next to nothing, and Bi's in Bi₂Se₃ by over half.", "The gradients are those of the magnetic state, whose order, uneven filling of the orbitals or slight distortion can give a site a gradient or an asymmetry that the structure's symmetry forbids. Where it makes a site's atoms differ, the largest is given. An NQR line leaves out the hyperfine field of that order, which would split it.", "The gradient at Ir depends on how its open d shell is filled, which spin–orbit coupling, left out here, can change. In our tests on four salts of Fe with nearly degenerate d orbitals, the splittings were mostly 1.6 to 3 times too large.", "The remaining notes are on the crystal's structure and ground state.", "The magnetic orders were compared without spin–orbit coupling, which is strong on Ir, and can change which is lowest.", "r²SCAN can choose the wrong magnetic order, or give one to a crystal that really has none."], "caution": "The crystal's structure or ground state is in some doubt; see the notes after the results.", "structure": {"cell": {"a": 4.964, "b": 8.633, "c": 10.358, "beta": 92.41}, "sites": [["Ca", "4a", 0, 0, 0], ["Ir", "4e", 0, 0.3394, 0.25], ["V", "4e", 0, 0.64, 0.25], ["O", "8f", 0.1285, 0.4931, 0.6339], ["O", "8f", 0.172, 0.1799, 0.6527], ["O", "8f", 0.1855, 0.1765, 0.153]], "relaxed_in": "r²SCAN", "starting_structure": "a calculated one from the Alexandria database"}, "values": {"sites": {"Ca": {"Vzz_1e21_V_per_m2": -2.43, "asymmetry": 0.08, "isotope": "43Ca", "quadrupole_coupling_size_MHz": 2.4, "highest_NQR_line_MHz": 0.514}, "Ir": {"Vzz_1e21_V_per_m2": -12.5, "asymmetry": 0.58, "Vzz_axis": "towards a neighbouring O", "isotope": "191Ir", "quadrupole_coupling_size_MHz": 246, "highest_NQR_line_MHz": 130}, "V": {"Vzz_1e21_V_per_m2": 3.93, "asymmetry": 0.73, "isotope": "51V", "quadrupole_coupling_size_MHz": 4.95, "highest_NQR_line_MHz": 0.999}, "O1": {"Vzz_1e21_V_per_m2": 7.8, "asymmetry": 0.17, "isotope": "17O", "quadrupole_coupling_size_MHz": 4.83, "highest_NQR_line_MHz": 1.44}, "O2": {"Vzz_1e21_V_per_m2": 3.29, "asymmetry": 0.73, "isotope": "17O", "quadrupole_coupling_size_MHz": 2.03, "highest_NQR_line_MHz": 0.563}, "O3": {"Vzz_1e21_V_per_m2": 7.53, "asymmetry": 0.68, "isotope": "17O", "quadrupole_coupling_size_MHz": 4.66, "highest_NQR_line_MHz": 1.3}}}, "ground_state": {"method": "r²SCAN", "program": "dft", "energy_above_hull_meV_per_atom": 123, "magnetic_order": "antiferromagnetic"}, "notes_on_the_results": {"notes": ["By Löwdin's projections in the DFT code, Ir's d orbitals hold 6.74 electrons, and dxy + dx²−y² − (dxz + dyz)/2 − dz² is +0.29, with z along the axis of Vzz. These counts move charge from anions to cations, so they compare only between sites with like neighbours, and to about 0.03 electron. A positive imbalance makes Vzz more positive, but uneven p orbitals, which aren't counted, often outweigh it.", "The gradient at Ir is less sure than the known error says.", "The remaining notes are on the crystal's structure and ground state.", "The crystal's relaxation began in space group P-31c with 18 atoms in the primitive cell, and didn't keep that symmetry.", "The pattern of the opposed spins is in doubt, since the order that was lowest in rougher runs seems to lack a change of structure by which the ground state gained.", "Against the structure on which the magnetic orders were first compared, the lowest one's relaxation strains the crystal by up to 2.3% and shifts atoms by up to 0.23 Å.", "Without a U, the gap in r²SCAN of a compound with moments on an open d shell can be several times too narrow.", "We don't give the band gap with spin–orbit coupling, which is in doubt."]}, "run_times": {"this_property": ["r²SCAN single point with electric field gradients (36 atoms, 96 k-points, spin-polarised): 51 s on 16 vCPUs (Intel Xeon).", "r²SCAN single point (36 atoms, 96 k-points, spin-polarised): 77 s on 16 vCPUs (AMD EPYC).", "Together these used 34 vCPU-minutes."]}}